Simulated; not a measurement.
{"formula": "MoSi2", "space_group": "P6_222", "property": "electric field gradients and quadrupole couplings", "method": {"name": "r²SCAN", "program": "dft", "known_error": "In our tests on 74 crystals, 83 quadrupole couplings of various elements lay typically 10% from the measured ones, and within 25% four times in five, though small ones can be far off."}, "notes": ["The gradients are for atoms at rest. Vzz is the tensor's principal value of largest size. A coupling is the size of eQVzz/h, for the isotope's tabulated quadrupole moment Q (Stone, IAEA, INDC(NDS)-0833, 2021).", "The remaining notes are on the crystal's structure and ground state.", "A real form can lie above another if it is made at high pressure or temperature. DFT can also misrank two forms, as r²SCAN puts rutile above anatase, and hcp Co above bcc.", "In an intermetallic compound, boride, carbide or silicide of a transition metal, the gap in r²SCAN can be too wide as well as too narrow."], "caution": "Some of these results are doubtful; see the notes after them.", "values": {"sites": {"Mo": {"Vzz_1e21_V_per_m2": -3.28, "asymmetry": 0.17, "Vzz_axis": "at right angles to c", "isotope": "95Mo", "quadrupole_coupling_size_MHz": 1.74, "highest_NQR_line_MHz": 0.52}, "Si": {"Vzz_1e21_V_per_m2": -1.59, "asymmetry": 0.83}}}, "structure": {"cell": {"a": 4.584, "c": 6.577}, "sites": [["Mo", "3c", 0.5, 0, 0], ["Si", "6i", 0.1639, 0.3278, 0]], "relaxed_in": "r²SCAN", "starting_structure": "a calculated one from the Materials Project"}, "ground_state": {"method": "r²SCAN", "program": "dft", "energy_above_hull_meV_per_atom": 30, "magnetic_order": "none"}, "notes_on_the_results": {"notes": ["By Löwdin's projections, Mo's d orbitals hold 5.74 electrons, and dxy + dx²−y² − (dxz + dyz)/2 − dz² is +0.03, with z along the axis of Vzz. These counts move charge from anions to cations, so they compare only between sites with like neighbours, and to about 0.03 electron. A positive imbalance makes Vzz more positive, but uneven p orbitals, which aren't counted, often outweigh it.", "Where the asymmetry is near 1, Vzz's sign and axis say little.", "The remaining notes are on the crystal's structure and ground state.", "The crystal lies 30 meV per atom above another structure of this formula, a measured one (COD 1010282) in space group I4/mmm."]}, "run_times": {"this_property": ["r²SCAN single point with electric field gradients (9 atoms, 384 k-points): 7 s on 4 vCPUs (Intel Xeon).", "r²SCAN single point (9 atoms, 384 k-points): 10 s on 4 vCPUs (AMD EPYC).", "Together these used 68 vCPU-seconds."]}}